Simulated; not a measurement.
{"formula": "Ba6RhIn2", "space_group": "P2_1/c", "property": "electric field gradients and quadrupole couplings", "method": {"name": "r²SCAN", "program": "dft", "known_error": "In our tests on 74 crystals, none a known magnet or with a U, 83 quadrupole couplings lay typically 10% from the measured ones, but small ones can be far off, and in four salts with nearly degenerate d orbitals Fe's Mössbauer splittings were mostly 1.6 to 3 times too large."}, "notes": ["The gradients are for atoms at rest. Vzz is the tensor's principal value of largest size. A coupling is the size of eQVzz/h, for the isotope's tabulated quadrupole moment Q (Stone, IAEA, INDC(NDS)-0833, 2021). A site's number counts its element's sites in the structure's order.", "Spin–orbit coupling is left out, which can move the gradients at and beside In. In our tests it moved some heavy elements' by next to nothing, and Bi's in Bi₂Se₃ by over half.", "The gradients are those of the magnetic state, whose order, uneven filling of the orbitals or slight distortion can give a site a gradient or an asymmetry that the structure's symmetry forbids. Where it makes a site's atoms differ, the largest is given. An NQR line leaves out the hyperfine field of that order, which would split it.", "The remaining notes are on the crystal's structure and ground state.", "r²SCAN can give a metal moments that are too large, or that the real one lacks, and can choose the wrong order."], "caution": "Some of these results are doubtful; see the notes after them.", "values": {"sites": {"Ba1": {"Vzz_1e21_V_per_m2": -4.91, "asymmetry": 0.33, "isotope": "137Ba", "quadrupole_coupling_size_MHz": 28.0, "highest_NQR_line_MHz": 14.3}, "Ba2": {"Vzz_1e21_V_per_m2": 6.15, "asymmetry": 0.12, "isotope": "137Ba", "quadrupole_coupling_size_MHz": 35.1, "highest_NQR_line_MHz": 17.6}, "Ba3": {"Vzz_1e21_V_per_m2": -4.19, "asymmetry": 0.58, "isotope": "137Ba", "quadrupole_coupling_size_MHz": 23.9, "highest_NQR_line_MHz": 12.6}, "Rh": {"Vzz_1e21_V_per_m2": -1.32, "asymmetry": 0.78}, "In": {"Vzz_1e21_V_per_m2": -3.27, "asymmetry": 0.47, "Vzz_axis": "at 70° to its shortest bond (to Ba)", "isotope": "115In", "quadrupole_coupling_size_MHz": 61.1, "highest_NQR_line_MHz": 10.0}}}, "structure": {"cell": {"a": 8.119, "b": 8.847, "c": 14.216, "beta": 124.77}, "sites": [["Ba", "4e", 0.1508, 0.0231, 0.2469], ["Ba", "4e", 0.2269, 0.7007, 0.0508], ["Ba", "4e", 0.3555, 0.1773, 0.0492], ["Rh", "2a", 0, 0, 0], ["In", "4e", 0.2759, 0.0867, 0.7487]], "relaxed_in": "r²SCAN", "starting_structure": "a calculated one from the Alexandria database"}, "ground_state": {"method": "r²SCAN", "program": "dft", "energy_above_hull_meV_per_atom": 18, "magnetic_order": "ferromagnetic"}, "notes_on_the_results": {"notes": ["By Löwdin's projections, In's p orbital along the axis of Vzz holds 0.83 electrons, and the two across it 0.78 each on average. These counts move charge from anions to cations, so they compare only between sites with like neighbours, and to about 0.03 electron. In our tests an imbalance of under 0.2 electron followed the gradient poorly.", "At Ba1, Ba2, Ba3 and Rh, a coarser mesh of k-points may change the gradient by up to a quarter, or by 0.04 × 10²¹ V/m² where it is small."]}, "run_times": {"this_property": ["r²SCAN single point with electric field gradients, 2 runs (18 atoms, spin-polarised): 2.1 min (120 k-points) and 5.5 min (240 k-points) on 16 vCPUs (Intel Xeon).", "r²SCAN single point (18 atoms, 120 k-points, spin-polarised): 4.1 min on 16 vCPUs (Intel Xeon).", "Together these used 3.1 vCPU-hours."]}}